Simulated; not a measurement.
{"formula": "Gd5AgS8", "space_group": "I-4", "property": "refractive index and optical absorption", "method": {"name": "r²SCAN by independent particles, moved to HSE06's gap, without excitons, local fields, phonons or spin–orbit coupling", "program": "dft", "known_error": "We have no test on magnets, and in our tests on 54 other crystals with direct gaps over 1.2 eV, it missed the refractive index measured below the gap by 3% on average."}, "notes": ["In a magnet one shift for all transitions is crude, and those within an ion's own shell, which colour many such crystals, are missing. r²SCAN misplaces the f levels of Gd, so the transitions from or to them are unreliable.", "The onsets share the error of HSE06's gap. In our tests on 80 compounds of Cu or Ag, HSE06 missed the measured gap by 0.35 eV on average, and was usually too narrow.", "Coordinates of k are in the reciprocal axes of the conventional cell.", "The remaining notes are on the crystal's structure and ground state.", "The gap in r²SCAN is typically 20 to 30% too narrow, by our tests.", "r²SCAN can choose the wrong magnetic order, or give one to a crystal that really has none."], "caution": "Some of these results are doubtful; see the notes after them.", "values": {"refractive_index_at_long_wavelengths": 2.71, "electronic_permittivity": 7.37, "refractive_index_at_589_nm": 2.92, "refractive_index_at_589_nm_by_polarisation": {"across c": 2.93, "along c": 2.9}, "birefringence_at_long_wavelengths": 0.009, "birefringence_at_589_nm": 0.027, "abbe_number": null, "onset_of_direct_absorption_at_1_per_μm_eV": 2.81, "onset_above_band_gap_eV": 0.44, "onset_of_direct_absorption_at_10_per_μm_eV": 3.11, "direct_absorption_at_589_nm_per_μm": 0, "efficiency_of_an_ideal_solar_cell_0.5_μm_thick_by_direct_absorption_percent": 5.9}, "structure": {"cell": {"a": 8.392, "c": 8.44}, "sites": [["Ag", "2a", 0, 0, 0], ["Gd", "2c", 0, 0.5, 0.25], ["Gd", "8g", 0.1345, 0.2521, 0.632], ["S", "8g", 0.0679, 0.3197, 0.949], ["S", "8g", 0.0739, 0.1862, 0.3184]], "relaxed_in": "r²SCAN", "starting_structure": "a calculated one from the Materials Project"}, "ground_state": {"method": "r²SCAN", "program": "dft", "energy_above_hull_meV_per_atom": 27, "magnetic_order": "ferrimagnetic", "kind_of_order_is_decided_in_this_method": false}, "notes_on_the_results": {"notes": ["Every transition is moved up by 0.68 eV, which makes the least direct gap 2.74 eV, as in HSE06. The band gap in HSE06 is 2.37 eV, and without phonons nothing is absorbed between the two.", "The transition across r²SCAN's least direct gap, at the zone-boundary point k = (0.5, 0.5, 0), is weak: its Kane energy 2|p|²/m is 0.06 eV, as a mean over polarisations (0.00 across c and 0.18 along c). The first transition at that point whose mean Kane energy is 1 eV or more lies 1.57 eV higher.", "The polarisations' onsets lie close together: their spread, from where one reaches 1 per μm to where all do, is 0.04 eV.", "Up to 10 eV, the mean ε₂, smoothed by 0.1 eV, has a peak of 10 at 5.2 eV.", "The mean index rises by 0.2082 from 656 to 486 nm, for an Abbe number of 9.2, which doesn't count, since the crystal absorbs at or near those wavelengths.", "Sunlight (AM1.5G) offers 7.9 mA/cm² above the band gap of 2.37 eV, of which a film 500 nm thick on a mirror, with no reflection at its front, absorbs 3.1 by direct transitions. With only the radiative loss of a perfect absorber with that gap, a film's efficiency would be 5.9%. With so indirect a gap a real film also absorbs with a phonon's help, as silicon does, and could be far more efficient.", "The order of its spins splits polarisations that the given structure makes alike, so the spread of the onsets is unsure, and the birefringence may owe something to that order.", "The remaining notes are on the crystal's structure and ground state.", "The magnetic order is undecided, since most of the net moment is that of Gd spins, alone or in chains or layers, on which the other spins' couplings largely cancel, and no order was obtained that differs only in that these alternate."]}, "run_times": {"this_property": ["HSE06 single point with band energies (14 atoms, 3×3×3 k-mesh, bands at 5 k-points, spin-polarised): 56 s on 16 vCPUs (AMD EPYC).", "r²SCAN single point with independent-particle optics (14 atoms, 6×6×6 k-mesh, 199 bands, k·p interpolation between the k-points, spin-polarised): 3.6 min on 16 vCPUs (Intel Xeon).", "r²SCAN single point with independent-particle optics (14 atoms, 6×6×6 k-mesh, 1 k-point for the optics, 84 empty bands, spin-polarised): 3.2 min on 16 vCPUs (Intel Xeon).", "Together these used 2.1 vCPU-hours."]}}